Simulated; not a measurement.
{"formula": "Mg3Co2Ga7", "space_group": "C2/c", "property": "relaxed structure and formation energy", "method": {"name": "r²SCAN", "program": "dft", "known_error": "On alloys and other crystals with few anions or none in our tests, it missed measured formation enthalpies by 0.05 eV per atom and volumes by 1.5% on average. Its competing phases and elements may have used one too. Put on one zero, their energies agreed within 0.13 meV per atom in nine of ten, but about one magnetic run in fifty ended in another state."}, "notes": ["A learned potential took the relaxation's first steps, and DFT finished it. No distortion of lower symmetry was looked for, except any that an order of spins or orbitals brings, so the crystal may be unstable against one.", "The hull is built from a list of measured and predicted phases of these elements, in the same method. Most of those were relaxed by a learned potential and then loosely by DFT, which in a few left the potential's cell as it was.", "In our tests the cohesive energies of 22 transition metals missed by 0.4 eV per atom on average, and a compound carries its elements' errors in proportion.", "The states at the Fermi level are averaged over about 0.1 eV.", "A label such as Mg1 counts that element's sites, in the structure's order.", "The formation energy is relative to hcp Mg, ferromagnetic fcc Co (lower in r²SCAN than its usual form) and α-Ga.", "Our list of phases has no other structure of this formula, so none was compared.", "r²SCAN puts the magnetic metals Cr, Fe and Co too low in energy beside many of their compounds, so one that has been made can seem unstable, most of all where that element is among its competing phases. In our tests, the formation energies of CoSb, Co₂P, Zr₂Co, HfCo₂, FeGe, FeSi and Cr₃Si lay about 0.1 to 0.2 eV per atom above measured ones, but those of Pt's alloys with Cr or Fe (CrPt₃, FePt, FePt₃ and Fe₃Pt) lay about as far below."], "values": {"formation_energy_eV_per_atom": -0.204, "energy_above_hull_meV_per_atom": 0, "cohesive_energy_eV_per_atom": 3.08, "band_gap_eV": 0.0, "states_at_fermi_level_per_eV_per_atom": 0.39, "unenhanced_sommerfeld_coefficient_mJ_per_K2_per_mol_of_atoms": 0.92, "density_g_per_cm3": 5.79, "volume_Å3_per_atom": 16.23, "magnetic_order": "none", "dimensions_of_bonding": 3, "is_polar": false, "nearest_neighbours_Å": {"Co–Ga": 2.36, "Mg–Co": 2.62}, "neighbours": {"Mg1": "2 Co at 2.68 Å, 8 Ga at 2.78 to 3.08 Å and 4 Mg (2 at 3.30 and 2 at 3.42 Å)", "Mg2": "2 Co at 2.62 and 2.70 Å, 9 Ga at 2.80 to 3.29 Å and 2 Mg at 3.30 and 3.42 Å", "Co": "6 Ga at 2.36 to 2.49 Å, 3 Mg (1 at 2.62, 1 at 2.68 and 1 at 2.70 Å) and 1 Co at 2.71 Å", "Ga1": "2 Co at 2.36 Å (161° apart), 6 Ga (2 at 2.67, 2 at 2.75 and 2 at 2.83 Å) and 2 Mg at 3.29 Å", "Ga2 and Ga3": "2 Co at 2.43 to 2.49 Å, 5 Ga at 2.64 to 2.92 Å and 4 Mg at 2.80 to 3.14 Å", "Ga4": "1 Co at 2.41 Å, 4 Ga at 2.52 to 2.77 Å and 4 Mg at 2.78 to 2.94 Å"}, "lowest_mixture_of_other_formulas": [{"formula": "MgCo2Ga5", "space_group": "Pnnm", "share_of_atoms": 0.667, "formation_energy_eV_per_atom": -0.22, "structure_is_from": "our own calculations"}, {"formula": "MgGa", "space_group": "Cmcm", "share_of_atoms": 0.333, "formation_energy_eV_per_atom": -0.173, "structure_is_by_analogy": true}], "energy_above_that_mixture_meV_per_atom": 0}, "structure": {"cell": {"a": 8.99, "b": 9.373, "c": 9.265, "beta": 93.75}, "sites": [["Mg", "4e", 0, 0.1481, 0.25], ["Mg", "8f", 0.1928, 0.4455, 0.3043], ["Co", "8f", 0.242, 0.2741, 0.8554], ["Ga", "4e", 0, 0.7679, 0.25], ["Ga", "8f", 0.0655, 0.3709, 0.0178], ["Ga", "8f", 0.1236, 0.0679, 0.9729], ["Ga", "8f", 0.2222, 0.3334, 0.6018]], "relaxed_in": "r²SCAN", "before_relaxation": {"source": "a calculated one from the Materials Project", "space_group": "C2/c", "cell": {"a": 8.976, "b": 9.368, "c": 9.268, "beta": 93.75}, "sites": [["Mg", "4e", 0, 0.152, 0.25], ["Mg", "8f", 0.1957, 0.4463, 0.3038], ["Co", "8f", 0.2423, 0.2739, 0.8555], ["Ga", "4e", 0, 0.7688, 0.25], ["Ga", "8f", 0.0663, 0.3722, 0.0177], ["Ga", "8f", 0.1227, 0.0682, 0.9727], ["Ga", "8f", 0.2222, 0.333, 0.602]]}}, "notes_on_the_results": {"notes": ["The relaxed crystal is itself among the listed phases, one from the Materials Project, and the Materials Project or the COD lists a sample in its space group.", "No lower state came from starting with parallel or opposed spins. The first, coarse run had moments, which died in the relaxation."]}, "run_times": {"relaxation_and_ground_state": ["The learned potential PET-OMat, first guess at the structure, which DFT may not use (24 atoms): 9 s on 4 vCPUs (AMD EPYC).", "r²SCAN single point, 12 runs: from 14 s (24 atoms, 30 k-points, spin-polarised) to 54 s (24 atoms, 96 k-points, spin-polarised, light settings) on 16 vCPUs (AMD EPYC), summing to 6.4 min.", "r²SCAN relaxation, 2 runs (24 atoms, 96 k-points, spin-polarised, 7 steps): 73 to 98 s each on 16 vCPUs (AMD EPYC).", "r²SCAN single point with band energies (24 atoms, 135 k-points, bands at 202 k-points): 67 s on 16 vCPUs (Intel Xeon).", "Together these used 2.8 vCPU-hours."]}}